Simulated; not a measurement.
{"formula": "LiSrTa2O6(OH)", "space_group": "Ama2", "property": "band gap under pressure", "method": {"name": "r²SCAN, from cells of slightly less and more volume with the shape and atoms relaxed, at 0 K", "program": "dft", "known_error": "In our tests of r²SCAN on nine mostly stiff crystals without moments, the gap's dE/d ln V was on average 1.0 eV from the measured one and its dE/dP 7 meV per GPa, though a soft crystal's error per GPa can be many times that."}, "notes": ["The slopes leave out spin–orbit coupling, which can change them.", "The remaining notes are on the crystal's structure and ground state.", "The gap in r²SCAN is typically 20 to 30% too narrow, by our tests."], "caution": "Some of these results are doubtful; see the notes after them.", "values": {"gap_slope_with_pressure_meV_per_GPa": null, "gap_slope_with_log_volume_eV": null, "least_direct_gap_slope_with_log_volume_eV": null, "hydrostatic_bulk_modulus_GPa": 57.3}, "structure": {"cell": {"a": 5.562, "b": 5.531, "c": 18.736}, "sites": [["Li", "4a", 0, 0, 0], ["Sr", "4b", 0.25, 0.2483, 0.2437], ["Ta", "4b", 0.25, 0.2489, 0.6316], ["Ta", "4b", 0.25, 0.2478, 0.8587], ["O", "4a", 0, 0, 0.1239], ["O", "4a", 0, 0, 0.346], ["O", "4a", 0, 0, 0.6433], ["O", "4a", 0, 0, 0.8323], ["O", "4b", 0.25, 0.2054, 0.9539], ["O", "4b", 0.25, 0.2311, 0.5242], ["O", "4b", 0.25, 0.2863, 0.7351], ["H", "4b", 0.25, 0.0777, 0.4992]], "relaxed_in": "r²SCAN", "starting_structure": "a calculated one from the Materials Cloud three-dimensional crystals database, as copied in the data set Massive Atomic Diversity"}, "ground_state": {"method": "r²SCAN", "program": "dft", "energy_above_hull_meV_per_atom": 19, "band_gap_eV": 2.93, "band_gap_with_spin_orbit_eV": 2.91, "magnetic_order": "none"}, "notes_on_the_results": {"notes": ["With 2% less and more volume (steps of 0.02 in ln V), and the shape and atoms relaxed, the pressure changes by +1.34 and −0.95 GPa, which is a bulk modulus of 57.3 GPa. Each 1% of volume changes a by 0.04%, b by 0.11% and c by 0.85%.", "The r²SCAN gap changes by +19 meV when squeezed and by −31 meV when stretched. Those make no single slope. The squeezed side alone gives a dE/d ln V of −0.93 eV and the stretched side −1.54, and neither counts as a result.", "The least direct gap changes by +19 meV when squeezed and by −30 meV when stretched. Those make no single slope. The squeezed side alone gives a dE/d ln V of −0.93 eV and the stretched side −1.52, and neither counts as a result.", "Its elastic constants didn't settle whether the structure is mechanically stable, and these results are for it with its symmetry kept."]}, "run_times": {"this_property": ["r²SCAN relaxation in a fixed cell, 6 runs (24 atoms, 189 k-points): from 24 s (6 steps) to 55 s (9 steps) on 16 vCPUs (AMD EPYC), summing to 4.3 min.", "r²SCAN single point with band energies, 3 runs (24 atoms, 36 k-points): from 9 s (bands at 33 k-points) to 12 s (bands at 34 k-points) on 16 vCPUs (AMD EPYC), summing to 32 s.", "Together these used 77 vCPU-minutes."]}}